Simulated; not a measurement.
{"formula": "CaGa2S4", "space_group": "Fddd", "property": "point defect", "of": {"defect": "interstitial Ga"}, "method": {"name": "r²SCAN supercell at one k-point, searched from several starting structures in PBEsol, corrected for its size, and set against HSE06's band edges", "program": "VASP 6.6.1, with our DFT code for the band edges and the permittivity, and pydefect 0.10.1 for the correction"}, "notes": ["Charges from +3 to −1 were calculated, in a supercell of 56 atoms whose images lie 11.8 Å apart. There, at one mean-value k-point, away from Γ, VASP relaxed twelve defect structures with PBEsol, and then, with r²SCAN, the best at each charge that the defect held. A relaxation stops, often at its first step in the second functional, once it is predicted to gain under 4 meV more in the first or 8 meV in the second, and that gain is counted. One that runs out of steps may have up to 50 meV left. The size correction (after Kumagai and Oba) uses a static permittivity of 8.9 to 11.3 by axis.", "The remaining notes are on the crystal's structure and ground state.", "The gap in r²SCAN is typically 20 to 30% too narrow, by our tests."], "caution": "Some of these results are doubtful; see the notes after them.", "structure": {"origin_choice": 2, "cell": {"a": 12.15, "b": 20.129, "c": 20.23}, "sites": [["Ca", "8a", 0.125, 0.125, 0.125], ["Ca", "8b", 0.125, 0.125, 0.625], ["Ca", "16g", 0.125, 0.125, 0.3728], ["Ga", "32h", 0.0861, 0.3043, 0.2498], ["Ga", "32h", 0.1243, 0.2617, 0.7507], ["S", "32h", 0.0008, 0.3439, 0.4986], ["S", "32h", 0.0015, 0.2502, 0.6653], ["S", "32h", 0.0014, 0.0002, 0.9147], ["S", "32h", 0.0158, 0.0814, 0.7512]], "relaxed_in": "r²SCAN", "starting_structure": "a calculated one from the Materials Project"}, "values": {"host_band_gap_eV": 3.95, "stable_charges": [3, 1, -1], "transition_levels": [{"charges": "+3/+1", "above_valence_band_eV": 0.79, "below_conduction_band_eV": 3.16}, {"charges": "+1/-1", "above_valence_band_eV": 2.96, "below_conduction_band_eV": 0.99}], "formation_energy_with_fermi_level_at_valence_band_top_eV": {"+3": -1.98, "+2": -1.0, "+1": -0.4, "0": 2.86, "-1": 5.51}, "formation_energy_with_fermi_level_in_mid_gap_eV": 1.57, "growth_for_these_energies": {"favours_the_defect": "most", "chemical_potentials_from_elements_at_0_K_eV": {"Ga": -0.35}, "in_equilibrium_with": ["solid CaS from the Materials Project", "solid GaS from the Materials Project"]}, "opposite_growth": {"chemical_potentials_from_elements_at_0_K_eV": {"Ga": -2.16}, "in_equilibrium_with": ["elemental S", "solid CaS from the Materials Project"], "adds_to_formation_energy_eV": 1.8}, "capture_of_a_carrier": {"charge_before": -1, "captures": "hole", "zero_phonon_line_eV": 2.65, "relaxation_energy_eV": 0.52, "mean_phonon_energy_meV": 32, "huang_rhys_factor": 16.4, "classical_barrier_to_nonradiative_capture_eV": 2.19, "emission_peak_if_radiative_eV": 2.14, "emission_width_at_300_K_eV": 0.41}}, "ground_state": {"method": "r²SCAN", "program": "our DFT code", "energy_above_hull_meV_per_atom": 0, "magnetic_order": "none"}, "notes_on_the_results": {"notes": ["Aligned by the mean electrostatic potential, HSE06's valence-band top lies 0.39 eV below r²SCAN's, and its conduction-band bottom 0.34 eV above r²SCAN's, whose gap is 3.22 eV with the supercell's settings. Unless it is said below, a deep level stays put while those edges move, so its depth changes by that edge's shift.", "The level (+3/+1) takes more than one electron at once (negative U), and there the charge +2 lies 0.19 eV higher. The level (+1/−1) takes more than one electron at once (negative U), and there the charge 0 lies 0.30 eV higher.", "At a charge of +3, it has 4 S at 2.30 Å, and 2 S atoms have moved 0.8 Å towards it. At a charge of +1, it has 4 S at 2.70 to 2.94 Å, 4 Ga at 3.22 to 3.27 Å and 2 Ca at 3.25 Å. At a charge of −1, it has 1 Ga at 2.39 Å, 2 S at 2.47 to 2.75 Å and 1 Ca at 3.01 Å, and one S atom has moved 0.7 Å away from it.", "From its element at 0 K, whatever else that would form, it costs 0.35 eV less.", "At a charge of −1 the defect can capture a hole from the valence-band top, which frees 2.65 eV. The atoms then move, by 4.2 amu^½ Å in mass-weighted distance, and give 0.52 eV to phonons, so the emission peaks at 2.14 eV. Of that relaxation, 0.17 eV is the correction for the cell's size, mostly for the ions' polarisation beyond it. The motion and its forces are only those within the cell. By the forces that set off that motion, the phonons' mean energy is 32 meV, and so the Huang–Rhys factor is 16. That makes the band 0.30 eV wide at half its height in the cold, and 0.41 eV at 300 K. The two states' parabolas cross 2.2 eV up, which is the classical barrier to capture without light. Any error in HSE06's gap passes into these energies. This capture is at the level (0/−1), 2.65 eV above the valence-band top and 1.30 eV below the conduction-band bottom. That isn't among the levels above, since the state at a charge of 0 misses being stable by 0.30 eV where it comes nearest. In that state, with one unpaired electron and 79% of the atoms' spin on two Ga and two S, it has 3 S at 2.53 to 3.03 Å and 1 Ga at 2.61 Å. Stiff modes rule the phonons' mean energy, so the Huang–Rhys factor is a lower bound. In our tests in GaN, this method's emission peaks were 0.15 to 0.9 eV too low.", "With the Fermi level less than 0.66 eV above the valence-band top its energy is below zero, so it would form until it had pushed the Fermi level back.", "The size correction reaches 1.9 eV, so the energy at a charge of +3 is less sure. Each charge's spin was chosen at a k-point that splits degenerate levels, and in PBEsol unless another came close there, so a higher one may be the true one. Only its likeliest places were calculated, so a lower one may have been missed. Only the nearest neighbours are listed, so longer bonds may be left out. HSE06 often makes so wide a gap too narrow, by a few tenths of an eV or, in the widest, by over 2 eV, so levels may lie further from one edge or both than is given, and one just inside the true gap may be missed. The edges' error also passes into the formation energies of charged states, and of those with a shallow or localised carrier."], "on_the_method": {"known_error": "This sort of defect wasn't checked systematically, but donors' levels deeper than 0.1 eV were 0.4 eV from measured ones on average, and anion vacancies' 0.6 eV; formation energies were 0.5 eV off for Schottky and Frenkel pairs, nearly all in halides, and a like calculation of neutral oxygen vacancies was 0.8 eV off."}}, "run_times": {"this_property": ["Our DFT code, r²SCAN single point (56 atoms, 2×2×2 k-mesh): 32 s on 4 vCPUs (AMD EPYC).", "Our DFT code, HSE06 single point with band energies (56 atoms, 4 k-points, bands at 4 k-points): 9.2 min on 32 vCPUs (AMD EPYC).", "Our DFT code, r²SCAN single point with band energies (56 atoms, 3×3×3 k-mesh, bands at 4 k-points): 23 s on 16 vCPUs (AMD EPYC).", "Our DFT code, r²SCAN DFPT Γ-point phonons, permittivity and Born charges with their ground state (56 atoms, 2×2×2 k-mesh, further k-points of its own for the field's response): 4.0 min on 16 vCPUs (AMD EPYC).", "pydefect, finite-size charge corrections, 15 runs: 2 to 3 s each on 4 vCPUs (AMD EPYC), summing to 38 s.", "Its runs, timed or not, include those on the perfect crystal, and any on an element, but not those behind its hull of competing phases."]}}